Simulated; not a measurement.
{"material": "SrZr₀.₂₅Sn₀.₇₅O₃/LaScO₃ on SrZr₀.₂₅Sn₀.₇₅O₃(001)", "family": "junctions of perovskite oxides", "design": {"substrate": "SrZr0.25Sn0.75O3", "face": "001", "first": "SrZr0.25Sn0.75O3", "second": "LaScO3"}, "junction": "SrZr₀.₂₅Sn₀.₇₅O₃/LaScO₃ on SrZr₀.₂₅Sn₀.₇₅O₃(001)", "structure": "perovskite", "substrate": "SrZr₀.₂₅Sn₀.₇₅O₃", "face": "(001)", "method": {"program": "dft", "version": "0.2.0 for most permittivities and relaxations of superlattices", "settings": "PAW at 520 eV. Each layer is relaxed in r²SCAN as a strained bulk crystal. Its band edges are those of a dielectric-dependent hybrid, which is PBE0 with its share of exact exchange set once to the inverse of the layer's electronic permittivity in r²SCAN. r²SCAN adds the shifts from a finer k-mesh and from spin–orbit coupling. The potentials at the atoms of an r²SCAN superlattice line up the two layers, whose middles are held while the interfaces relax, and the barriers are the mean of its two interfaces'."}, "check_against_measurements": {"summary": "The barrier for holes was compared with five measured junctions (Schafranek et al., 2011; Treske et al., 2015; Baniecki et al., 2017; Kim et al., 2019; Hoffmann et al., 2026), which are too few for a verdict. Two of the five are photoemission values that their authors think 0.3 and 0.4 eV too small, and two more junctions were left out since laboratories disagree. Its mean error was 0.58 eV in a value, more than the measured values' mean size of 0.34 eV, and 0.43 eV in a change between two junctions, which beats predicting no change (0.73 eV) only through one of the five. Two barriers calculated as 1.1 eV were measured as 0.16 and 0.30 eV, and one calculated as −0.54 eV as 0.15 eV. HSE06, which hadn't been chosen beforehand, did better on the same five, with 0.37 eV in a value and 0.16 eV in a change. The barrier for electrons did worse than predicting no change, with a mean error of 1.2 eV on six junctions, whose values were derived from valence offsets and gaps, or from tunnelling fits that their authors call underestimates (Kim et al., 2017 and 2019; Cho et al., 2021). Alloys and the gaps are unchecked.", "properties": {"barrier for holes": {"bar": "missed, with too few cases, an error in a change of 0.43 eV, against a bar of 0.35 and 0.73 for predicting no change, and an error in a value of 0.58 eV, against a bar of 0.17", "least_change_taken_as_resolved": "0.75 eV"}}, "failed": {"barrier for electrons": "an error in a change of 0.83 eV, against a bar of 0.13 and 0.27 for predicting no change"}}, "warnings": "An alloy is one small ordered cell, the interfaces are undoped, and the atoms don't vibrate. Whether a layer could be grown, or would relax its strain, separate or take another structure, is untested. Each bulk layer keeps a centre of inversion, so a ferroelectric is calculated unpolarised. The superlattice's free planes can polarise. In five junctions with a titanate, barring their moves in the plane changed the r²SCAN line-up by up to 0.05 eV. Relaxed in the DFT code's r²SCAN, eleven alloys' lattice constants lay from 0.1% below to 0.8% above the interpolated ones, so an alloy's strains can be out by that much. Two B cations in equal amounts are in rock-salt order, whose gap may be far from a random alloy's. The layers share an AO plane at one interface and a BO₂ plane at the other, and the barriers are the mean of the two. Those planes leave no charge even where the cations' valences differ, so any electron gas is left out.", "definitions": "The barrier for electrons is the second layer's conduction edge less the first's, and that for holes is the first's valence edge less the second's. Of the four methods, the last is the result, and the only one that the check against measurements speaks of. The substrate only sets the lattice in the plane. Strain is positive under tension, against a lattice that in an alloy is interpolated linearly between calculated ones.", "barriers_from_the_first_layer_into_the_second_eV": {"r²SCAN": {"electrons": 1.065, "holes": -0.252}, "HSE06": {"electrons": 1.54, "holes": -0.345}, "dielectric-dependent hybrid": {"electrons": 1.403, "holes": -0.562}, "that hybrid with spin–orbit coupling": {"electrons": 1.406, "holes": -0.574}}, "calculated_alignment": "staggered (type II)", "layers": [{"material": "SrZr₀.₂₅Sn₀.₇₅O₃", "is_an_ordered_model_of_an_alloy": true, "strains_along_the_cell_vectors_in_the_plane_percent": [0.0, 0.0], "principal_strains_in_the_plane_percent": [0.0, 0.0], "strain_along_the_growth_percent": -0.04, "mean_bonds_A": {"Zr–O": 2.084, "Sn–O": 2.062}, "mean_B_O_B_angles_degrees": {"in the plane": 158.5, "across the plane": 158.2}, "electronic_permittivity_r2scan": 3.98, "share_of_exact_exchange": 0.251, "orbitals_of_the_edges_r2scan": {"valence": {"O 2p": 0.992, "Sr 4p": 0.005}, "conduction": {"O 2s": 0.23, "O 2p": 0.204, "Zr 5s": 0.027, "Zr 4d": 0.008, "Sn 5s": 0.404, "Sr 4s": 0.008, "Sr 5s": 0.114}}, "gap_eV": {"r²SCAN": 3.616, "HSE06": 4.573, "dielectric-dependent hybrid": 5.323, "that hybrid with spin–orbit coupling": 5.327}, "structure_before_relaxing_A": {"symbols": ["O", "O", "O", "O", "O", "O", "O", "O", "O", "O", "O", "O", "Zr", "Sn", "Sn", "Sn", "Sr", "Sr", "Sr", "Sr"], "cell": [[5.745, 0.0, 0.0], [0.0, 5.745, 0.0], [0.0, 0.0, 8.125]], "positions": [[1.292625, 1.579875, -0.203116], [4.165125, 1.292625, 0.203116], [1.579875, 4.452375, -0.203116], [4.452375, 4.165125, 0.203116], [0.287262, 0.0, 2.03125], [2.585238, 2.8725, 2.03125], [1.292625, 1.579875, 4.265616], [4.165125, 1.292625, 3.859384], [1.579875, 4.452375, 4.265616], [4.452375, 4.165125, 3.859384], [-0.287262, 0.0, 6.09375], [3.159762, 2.8725, 6.09375], [0.0, 0.0, 0.0], [2.8725, 2.8725, 0.0], [0.0, 0.0, 4.0625], [2.8725, 2.8725, 4.0625], [2.8725, 0.0, 2.03125], [0.0, 2.8725, 2.03125], [2.8725, 0.0, 6.09375], [0.0, 2.8725, 6.09375]]}, "structure_after_relaxing_A": {"symbols": ["O", "O", "O", "O", "O", "O", "O", "O", "O", "O", "O", "O", "Zr", "Sn", "Sn", "Sn", "Sr", "Sr", "Sr", "Sr"], "cell": [[5.745, 0.0, 0.0], [0.0, 5.745, 0.0], [-0.003611, 0.019608, 8.12188]], "positions": [[1.25627, 1.65507, 7.849426], [4.105806, 1.256892, 0.273955], [1.635583, 4.507716, 7.847925], [4.485119, 4.109538, 0.272453], [0.366593, 0.072883, 2.052576], [2.472067, 2.963267, 2.04006], [1.257751, 1.624274, 4.354909], [4.126722, 1.269931, 3.760292], [1.614666, 4.494677, 4.361588], [4.483638, 4.140334, 3.766971], [5.374796, -0.053274, 6.069303], [3.269322, 2.801341, 6.081819], [-0.0, 0.0, -0.0], [2.8725, 2.8725, -0.0], [-0.001806, 0.009804, 4.06094], [2.870694, 2.882304, 4.06094], [2.896154, -0.147435, 2.045752], [-0.038123, 2.734685, 2.048978], [2.845235, 0.167043, 6.076128], [0.034511, 3.029924, 6.072902]]}}, {"material": "LaScO₃", "is_an_ordered_model_of_an_alloy": false, "strains_along_the_cell_vectors_in_the_plane_percent": [0.21, 0.21], "principal_strains_in_the_plane_percent": [0.21, 0.21], "strain_along_the_growth_percent": -0.28, "mean_bonds_A": {"Sc–O": 2.106}, "mean_B_O_B_angles_degrees": {"in the plane": 149.4, "across the plane": 147.2}, "electronic_permittivity_r2scan": 4.64, "share_of_exact_exchange": 0.216, "orbitals_of_the_edges_r2scan": {"valence": {"O 2p": 0.96, "La 5p": 0.011, "La 5d": 0.019, "La 4f": 0.006}, "conduction": {"O 2p": 0.022, "Sc 3d": 0.63, "La 5d": 0.098, "La 4f": 0.25}}, "gap_eV": {"r²SCAN": 4.43, "HSE06": 5.768, "dielectric-dependent hybrid": 6.164, "that hybrid with spin–orbit coupling": 6.16}, "structure_before_relaxing_A": {"symbols": ["O", "O", "O", "O", "O", "O", "O", "O", "O", "O", "O", "O", "Sc", "Sc", "Sc", "Sc", "La", "La", "La", "La"], "cell": [[5.745, 0.0, 0.0], [0.0, 5.745, 0.0], [0.0, 0.0, 8.096836]], "positions": [[1.292625, 1.579875, -0.202438], [4.165125, 1.292625, 0.202438], [1.579875, 4.452375, -0.202438], [4.452375, 4.165125, 0.202438], [0.287226, 0.0, 2.024209], [2.585274, 2.8725, 2.024209], [1.292625, 1.579875, 4.250856], [4.165125, 1.292625, 3.84598], [1.579875, 4.452375, 4.250856], [4.452375, 4.165125, 3.84598], [-0.287226, 0.0, 6.072627], [3.159726, 2.8725, 6.072627], [0.0, 0.0, 0.0], [2.8725, 2.8725, 0.0], [0.0, 0.0, 4.048418], [2.8725, 2.8725, 4.048418], [2.8725, 0.0, 2.024209], [0.0, 2.8725, 2.024209], [2.8725, 0.0, 6.072627], [0.0, 2.8725, 6.072627]]}, "structure_after_relaxing_A": {"symbols": ["O", "O", "O", "O", "O", "O", "O", "O", "O", "O", "O", "O", "Sc", "Sc", "Sc", "Sc", "La", "La", "La", "La"], "cell": [[5.745, 0.0, 0.0], [0.0, 5.745, 0.0], [0.0, 0.0, 8.084455]], "positions": [[1.184498, 1.695113, 7.661581], [4.056998, 1.177387, 0.422874], [1.688002, 4.567613, 7.661581], [4.560502, 4.049887, 0.422874], [0.567018, 0.177773, 2.021114], [2.305482, 3.050273, 2.021114], [1.184498, 1.695113, 4.465102], [4.056998, 1.177387, 3.619354], [1.688002, 4.567613, 4.465102], [4.560502, 4.049887, 3.619354], [5.177982, -0.177773, 6.063342], [3.439518, 2.694727, 6.063342], [0.0, -0.0, -0.0], [2.8725, 2.8725, -0.0], [0.0, 0.0, 4.042228], [2.8725, 2.8725, 4.042228], [2.926807, -0.231443, 2.021114], [-0.054307, 2.641057, 2.021114], [2.818193, 0.231443, 6.063342], [0.054307, 3.103943, 6.063342]]}}], "superlattice": {"thicknesses_A": {"LaScO₃": 22.2, "SrZr₀.₂₅Sn₀.₇₅O₃": 26.4}, "atoms_held": [1, 3, 6, 8, 11, 14, 17, 20, 23, 26, 29, 31, 34, 36, 39, 42, 45, 48, 51, 53, 56, 59, 63, 66, 70, 73, 76, 79, 82, 85, 89, 92, 95, 98, 102, 105, 108, 111, 115, 118], "structure_before_relaxing_A": {"symbols": ["O", "O", "O", "O", "O", "O", "O", "O", "O", "O", "O", "O", "O", "O", "O", "O", "O", "O", "O", "O", "O", "O", "O", "O", "O", "O", "O", "O", "O", "O", "O", "O", "O", "Sc", "Sc", "Sc", "Sc", "Sc", "Sc", "Sc", "Sc", "Sc", "Sc", "Sc", "La", "La", "La", "La", "La", "La", "La", "La", "La", "La", "La", "O", "O", "O", "O", "O", "O", "O", "O", "O", "O", "O", "O", "O", "O", "O", "O", "O", "O", "O", "O", "O", "O", "O", "O", "O", "O", "O", "O", "O", "O", "O", "O", "O", "O", "O", "O", "O", "O", "O", "Zr", "Zr", "Zr", "Sn", "Sn", "Sn", "Sn", "Sn", "Sn", "Sn", "Sn", "Sn", "Sn", "Sr", "Sr", "Sr", "Sr", "Sr", "Sr", "Sr", "Sr", "Sr", "Sr", "Sr", "Sr", "Sr"], "cell": [[5.745, 0.0, 0.0], [0.0, 5.745, 0.0], [-0.011736, 0.063726, 48.628361]], "positions": [[1.172762, 1.758839, 48.205487], [1.184498, 1.695113, 7.661581], [1.184498, 1.695113, 15.746036], [4.056998, 1.177387, 8.507329], [4.056998, 1.177387, 16.591784], [1.676266, 4.631339, 48.205487], [1.688002, 4.567613, 7.661581], [1.688002, 4.567613, 15.746036], [4.560502, 4.049887, 8.507329], [4.560502, 4.049887, 16.591784], [0.567018, 0.177773, 2.021114], [0.567018, 0.177773, 10.105569], [0.567018, 0.177773, 18.190024], [2.305482, 3.050273, 2.021114], [2.305482, 3.050273, 10.105569], [2.305482, 3.050273, 18.190024], [1.184498, 1.695113, 4.465102], [1.184498, 1.695113, 12.549557], [1.184498, 1.695113, 20.634012], [4.056998, 1.177387, 3.619354], [4.056998, 1.177387, 11.703809], [4.056998, 1.177387, 19.788264], [1.688002, 4.567613, 4.465102], [1.688002, 4.567613, 12.549557], [1.688002, 4.567613, 20.634012], [4.560502, 4.049887, 3.619354], [4.560502, 4.049887, 11.703809], [4.560502, 4.049887, 19.788264], [5.177982, 5.567227, 6.063342], [5.177982, 5.567227, 14.147797], [3.439518, 2.694727, 6.063342], [3.439518, 2.694727, 14.147797], [3.439518, 2.694727, 22.232252], [0.0, 0.0, -0.0], [0.0, 5.745, 8.084455], [0.0, 5.745, 16.16891], [2.8725, 2.8725, 8.084455], [2.8725, 2.8725, 16.16891], [0.0, 5.745, 4.042228], [0.0, 5.745, 12.126683], [0.0, 5.745, 20.211138], [2.8725, 2.8725, 4.042228], [2.8725, 2.8725, 12.126683], [2.8725, 2.8725, 20.211138], [2.926807, 5.513557, 2.021114], [2.926807, 5.513557, 10.105569], [2.926807, 5.513557, 18.190024], [5.690693, 2.641057, 2.021114], [5.690693, 2.641057, 10.105569], [5.690693, 2.641057, 18.190024], [2.818193, 0.231443, 6.063342], [2.818193, 0.231443, 14.147797], [0.054307, 3.103943, 6.063342], [0.054307, 3.103943, 14.147797], [0.054307, 3.103943, 22.232252], [1.258978, 1.640364, 23.990267], [1.255367, 1.659972, 32.112147], [1.251756, 1.67958, 40.234027], [4.104903, 1.261794, 24.536676], [4.101292, 1.281402, 32.658556], [4.097681, 1.30101, 40.780436], [4.105806, 1.256892, 0.273955], [1.638291, 4.49301, 23.988766], [1.63468, 4.512618, 32.110646], [1.631069, 4.532226, 40.232526], [4.484216, 4.11444, 24.535174], [4.480605, 4.134048, 32.657054], [4.476994, 4.153656, 40.778934], [4.485119, 4.109538, 0.272453], [0.36569, 0.077785, 26.315297], [0.362079, 0.097393, 34.437177], [0.358468, 0.117001, 42.559057], [2.471164, 2.968169, 26.302781], [2.467553, 2.987777, 34.424661], [2.463942, 3.007385, 42.546541], [1.256848, 1.629176, 28.61763], [1.253237, 1.648784, 36.73951], [1.249626, 1.668392, 44.86139], [4.125819, 1.274833, 28.023013], [4.122208, 1.294441, 36.144893], [4.118597, 1.314049, 44.266773], [1.613763, 4.499579, 28.624309], [1.610152, 4.519187, 36.746189], [1.606541, 4.538795, 44.868069], [4.482735, 4.145236, 28.029692], [4.479124, 4.164844, 36.151572], [4.475513, 4.184452, 44.273452], [5.377504, 5.67702, 22.210144], [5.373893, 5.696628, 30.332024], [5.370282, 5.716236, 38.453904], [5.366671, 5.735844, 46.575784], [3.268419, 2.806243, 30.34454], [3.264808, 2.825851, 38.46642], [3.261197, 2.845459, 46.5883], [-0.000903, 5.749902, 24.262721], [-0.004514, 5.76951, 32.384601], [-0.008125, 5.789118, 40.506481], [2.871597, 2.877402, 24.262721], [2.867986, 2.89701, 32.384601], [2.864375, 2.916618, 40.506481], [2.8725, 2.8725, 0.0], [-0.002709, 5.759706, 28.323661], [-0.00632, 5.779314, 36.445541], [-0.009931, 5.798922, 44.567421], [2.869791, 2.887206, 28.323661], [2.86618, 2.906814, 36.445541], [2.862569, 2.926422, 44.567421], [2.895251, 5.602467, 26.308473], [2.89164, 5.622075, 34.430353], [2.888029, 5.641683, 42.552233], [5.705974, 2.739587, 26.311699], [5.702363, 2.759195, 34.433579], [5.698752, 2.778803, 42.555459], [2.847943, 0.152337, 22.216969], [2.844332, 0.171945, 30.338849], [2.840721, 0.191553, 38.460729], [2.83711, 0.211161, 46.582609], [0.033608, 3.034826, 30.335623], [0.029997, 3.054434, 38.457503], [0.026386, 3.074042, 46.579383]]}, "structure_after_relaxing_A": {"symbols": ["O", "O", "O", "O", "O", "O", "O", "O", "O", "O", "O", "O", "O", "O", "O", "O", "O", "O", "O", "O", "O", "O", "O", "O", "O", "O", "O", "O", "O", "O", "O", "O", "O", "Sc", "Sc", "Sc", "Sc", "Sc", "Sc", "Sc", "Sc", "Sc", "Sc", "Sc", "La", "La", "La", "La", "La", "La", "La", "La", "La", "La", "La", "O", "O", "O", "O", "O", "O", "O", "O", "O", "O", "O", "O", "O", "O", "O", "O", "O", "O", "O", "O", "O", "O", "O", "O", "O", "O", "O", "O", "O", "O", "O", "O", "O", "O", "O", "O", "O", "O", "O", "Zr", "Zr", "Zr", "Sn", "Sn", "Sn", "Sn", "Sn", "Sn", "Sn", "Sn", "Sn", "Sn", "Sr", "Sr", "Sr", "Sr", "Sr", "Sr", "Sr", "Sr", "Sr", "Sr", "Sr", "Sr", "Sr"], "cell": [[5.745, 0.0, 0.0], [0.0, 5.745, 0.0], [-0.011736, 0.063726, 48.628361]], "positions": [[1.197274, 1.766363, 48.357644], [1.184498, 1.695113, 7.661581], [1.182375, 1.696138, 15.738622], [4.056998, 1.177387, 8.507329], [4.051834, 1.174619, 16.588467], [1.690576, 4.617508, 48.367247], [1.688002, 4.567613, 7.661581], [1.68606, 4.56838, 15.743384], [4.560502, 4.049887, 8.507329], [4.557863, 4.052905, 16.596437], [0.521636, 0.171457, 2.026226], [0.567018, 0.177773, 10.105569], [0.559667, 0.181697, 18.179182], [2.351201, 3.01615, 2.015957], [2.305482, 3.050273, 10.105569], [2.315682, 3.038696, 18.179231], [1.177872, 1.706306, 4.448186], [1.184498, 1.695113, 12.549557], [1.134807, 1.722203, 20.576087], [4.045597, 1.172008, 3.623672], [4.056998, 1.177387, 11.703809], [4.054648, 1.1892, 19.791808], [1.700905, 4.577768, 4.436311], [1.688002, 4.567613, 12.549557], [1.618854, 4.509571, 20.562676], [4.571925, 4.037757, 3.628931], [4.560502, 4.049887, 11.703809], [4.541996, 4.049159, 19.830107], [5.179422, 5.56501, 6.062985], [5.177982, 5.567227, 14.147797], [3.437416, 2.69411, 6.062205], [3.439518, 2.694727, 14.147797], [3.385051, 2.780001, 22.265245], [0.036745, 0.000535, -0.043311], [0.0, 5.745, 8.084455], [-0.003969, 5.748555, 16.165693], [2.8725, 2.8725, 8.084455], [2.872062, 2.872461, 16.167645], [-0.010765, 5.744487, 4.036387], [-0.0, 5.745, 12.126683], [0.008802, 5.745941, 20.189146], [2.886127, 2.876394, 4.05192], [2.8725, 2.8725, 12.126683], [2.840748, 2.864341, 20.19882], [2.892661, 5.543962, 2.007575], [2.926807, 5.513557, 10.105569], [2.92048, 5.515641, 18.195688], [5.691846, 2.640977, 2.011196], [5.690693, 2.641057, 10.105569], [5.687393, 2.648824, 18.20081], [2.817623, 0.229988, 6.060581], [2.818193, 0.231443, 14.147797], [0.055949, 3.103541, 6.060818], [0.054307, 3.103943, 14.147797], [0.043718, 3.100742, 22.133772], [1.219552, 1.686139, 23.904722], [1.255367, 1.659972, 32.112147], [1.250502, 1.679482, 40.233456], [4.089046, 1.25304, 24.590219], [4.101292, 1.281402, 32.658556], [4.096026, 1.299516, 40.77941], [4.084628, 1.262219, 0.41275], [1.618814, 4.481894, 23.933184], [1.63468, 4.512618, 32.110646], [1.631714, 4.533452, 40.232162], [4.49765, 4.107471, 24.593506], [4.480605, 4.134048, 32.657054], [4.478332, 4.151737, 40.777194], [4.485591, 4.096967, 0.414813], [0.394486, 0.09527, 26.319458], [0.362079, 0.097393, 34.437177], [0.35617, 0.118815, 42.568435], [2.450364, 2.968937, 26.297121], [2.467553, 2.987777, 34.424661], [2.459867, 3.008503, 42.544821], [1.26048, 1.62852, 28.630609], [1.253237, 1.648784, 36.73951], [1.253893, 1.676022, 44.869194], [4.129658, 1.279052, 28.023349], [4.122208, 1.294441, 36.144893], [4.117299, 1.321004, 44.259302], [1.613849, 4.496375, 28.627667], [1.610152, 4.519187, 36.746189], [1.615031, 4.541179, 44.872154], [4.476923, 4.151951, 28.026139], [4.479124, 4.164844, 36.151572], [4.473793, 4.185988, 44.262105], [5.3058, 5.588721, 22.256468], [5.373336, 5.694879, 30.329862], [5.370282, 5.716236, 38.453904], [5.341668, 5.716836, 46.578208], [3.271661, 2.80759, 30.34418], [3.264808, 2.825851, 38.46642], [3.291128, 2.83807, 46.597243], [-0.027931, 5.762936, 24.263082], [-0.004514, 5.76951, 32.384601], [-0.008069, 5.788712, 40.513138], [2.882101, 2.881238, 24.263108], [2.867986, 2.89701, 32.384601], [2.863644, 2.916427, 40.507955], [2.852341, 2.878134, -0.0223], [0.001839, 5.760781, 28.324383], [-0.00632, 5.779314, 36.445541], [-0.014633, 5.803952, 44.585596], [2.867814, 2.885089, 28.325734], [2.86618, 2.906814, 36.445541], [2.866973, 2.929954, 44.563745], [2.90062, 5.589337, 26.333634], [2.89164, 5.622075, 34.430353], [2.886572, 5.642002, 42.555008], [5.701488, 2.736052, 26.332677], [5.702363, 2.759195, 34.433579], [5.698412, 2.777465, 42.557007], [2.826673, 0.18881, 22.166697], [2.846029, 0.171407, 30.346094], [2.840721, 0.191553, 38.460729], [2.836375, 0.222703, 46.572794], [0.033875, 3.036159, 30.343879], [0.029997, 3.054434, 38.457503], [0.038716, 3.102837, 46.571094]]}}, "run_times": ["r²SCAN relaxation of a strained layer in the DFT code, 4 runs (20 atoms): 48 to 83 s each on 16 vCPUs (AMD EPYC, Intel Xeon).", "r²SCAN bands and permittivity of a strained layer in the DFT code, 2 runs (20 atoms): 114 to 264 s each on 16 vCPUs (Intel Xeon).", "r²SCAN, HSE06, dielectric-dependent hybrid and spin–orbit levels of a strained layer in the DFT code, 2 runs (20 atoms): 160 to 168 s each on 16 vCPUs (AMD EPYC).", "r²SCAN relaxation of the superlattice (120 atoms): 133 s on 16 vCPUs (AMD EPYC)."]}